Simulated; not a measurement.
{"formula": "C14H13F3O5", "space_group": "P-1", "property": "Bader charges", "method": {"name": "r²SCAN+rVV10, with Bader's analysis of the density", "program": "our DFT code", "known_error": "In our tests on over 100 crystals, our DFT code's and VASP's mean charges of an element differed by 0.01 e in the median, and by about 0.3 e at most, in perchlorates, where our DFT code's match a calculation with all the electrons."}, "notes": ["Sites are numbered by element in the order of the structure's list, and are given only where an element's atoms differ by 0.05 e or more.", "A Bader charge is not an oxidation state: in a salt it's usually smaller, and in an alloy it also counts how the atoms share the space.", "Our own script averages the atoms' charges, and gives any maximum of the density on a bond between two like atoms of a non-metal or metalloid to those atoms.", "The remaining notes are on the crystal's structure and ground state.", "In a crystal of molecules, the gap in r²SCAN+rVV10 was typically 35 to 45% narrower than by G₀W₀ in our tests."], "values": {"mean_charges_e": {"C": 0.46, "H": 0.11, "O": -1.16, "F": -0.68}, "charges_of_unlike_sites_e": {"C1": -0.01, "C2": 0.01, "C3": -0.02, "C4": -0.04, "C5": 0.52, "C6": 1.67, "C7": 0.45, "C8": 0.0, "C9": 1.16, "C10": -0.01, "C11": 1.88, "C12": 0.43, "C13": 0.01, "C14": 0.44, "H1": 0.1, "H2": 0.09, "H3": 0.05, "H4": 0.07, "H5": 0.07, "H6": 0.06, "H7": 0.06, "H8": 0.03, "H9": 0.06, "H10": 0.64, "H11": 0.05, "H12": 0.07, "H13": 0.03, "O1": -1.22, "O2": -1.14, "O3": -1.14, "O4": -1.19, "O5": -1.12}, "mean_basin_volumes_Å3": {"C": 8.1, "H": 6.1, "O": 14.7, "F": 15.1}}, "structure": {"cell": {"a": 6.355, "b": 10.023, "c": 10.83, "alpha": 68.38, "beta": 83.33, "gamma": 82.04}, "sites": [["C", "2i", 0.0358, 0.2156, 0.1752], ["C", "2i", 0.053, 0.9522, 0.2717], ["C", "2i", 0.0845, 0.4553, 0.1594], ["C", "2i", 0.1015, 0.5412, 0.76], ["C", "2i", 0.1087, 0.0802, 0.1474], ["C", "2i", 0.1374, 0.8129, 0.2505], ["C", "2i", 0.1482, 0.7803, 0.7423], ["C", "2i", 0.1559, 0.3331, 0.1281], ["C", "2i", 0.1906, 0.029, 0.7041], ["C", "2i", 0.219, 0.6594, 0.7092], ["C", "2i", 0.2681, 0.1414, 0.5709], ["C", "2i", 0.3683, 0.6003, 0.3324], ["C", "2i", 0.3644, 0.323, 0.0489], ["C", "2i", 0.3897, 0.1937, 0.0055], ["H", "2i", 0.0296, 0.0772, 0.0637], ["H", "2i", 0.1249, 0.9562, 0.3569], ["H", "2i", 0.1538, 0.4451, 0.7363], ["H", "2i", 0.1729, 0.549, 0.1201], ["H", "2i", 0.2552, 0.5196, 0.3634], ["H", "2i", 0.2877, 0.2103, 0.9253], ["H", "2i", 0.3605, 0.6618, 0.6425], ["H", "2i", 0.3755, 0.4221, 0.9616], ["H", "2i", 0.4283, 0.6185, 0.2298], ["H", "2i", 0.4358, 0.01, 0.8052], ["H", "2i", 0.4992, 0.5669, 0.397], ["H", "2i", 0.4457, 0.8324, 0.026], ["H", "2i", 0.495, 0.3151, 0.1099], ["O", "2i", 0.102, 0.7805, 0.1585], ["O", "2i", 0.2675, 0.7324, 0.3452], ["O", "2i", 0.2645, 0.8965, 0.6858], ["O", "2i", 0.2822, 0.0417, 0.8074], ["O", "2i", 0.3323, 0.0674, 0.1161], ["F", "2i", 0.1817, 0.135, 0.4665], ["F", "2i", 0.2165, 0.2765, 0.5718], ["F", "2i", 0.4797, 0.1219, 0.5514]], "relaxed_in": "r²SCAN+rVV10", "starting_structure": "a measured one from the Crystallography Open Database"}, "ground_state": {"method": "r²SCAN+rVV10", "program": "our DFT code", "energy_above_hull_meV_per_atom": 265, "magnetic_order": "none"}, "notes_on_the_results": {"notes": ["The remaining notes are on the crystal's structure and ground state.", "Its volume ends 7% smaller than in the measured structure from which it began. The calculation leaves out thermal and zero-point expansion."]}, "run_times": {"this_property": ["Our DFT code, r²SCAN+rVV10 single point with Bader charges (70 atoms, 72 k-points): 86 s on 16 vCPUs (Intel Xeon)."]}}